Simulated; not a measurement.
{"formula": "YAu3Si2", "space_group": "C2/m", "property": "electric field gradients and quadrupole couplings", "method": {"name": "r²SCAN", "program": "dft", "known_error": "These runs use's own PAW data, which differ from the ground state's."}, "notes": ["The gradients are for atoms at rest. Vzz is the tensor's principal value of largest size. A coupling is the size of eQVzz/h, for the isotope's tabulated quadrupole moment Q (Stone, IAEA, INDC(NDS)-0833, 2021). A site's number counts its element's sites in the structure's order.", "Spin–orbit coupling is left out, which can move the gradients at and beside Au. In our tests it moved some heavy elements' by next to nothing, and Bi's in Bi₂Se₃ by over half."], "caution": "Some of these results are doubtful; see the notes after them.", "structure": {"cell": {"a": 15.784, "b": 4.306, "c": 7.372, "beta": 115.23}, "sites": [["Y", "4i", 0.1479, 0, 0.0725], ["Au", "4i", 0.0453, 0, 0.3577], ["Au", "4i", 0.3185, 0, 0.6018], ["Au", "4i", 0.3681, 0, 0.2412], ["Si", "4i", 0.1891, 0, 0.6927], ["Si", "4i", 0.4914, 0, 0.8355]], "relaxed_in": "r²SCAN", "starting_structure": "a calculated one from the Alexandria database"}, "values": {"sites": {"Y": {"Vzz_1e21_V_per_m2": 2.13, "asymmetry": 0.98}, "Au1": {"Vzz_1e21_V_per_m2": 16.0, "asymmetry": 0.44, "Vzz_axis": "at 81° to its shortest bond (to Si)", "isotope": "197Au", "quadrupole_coupling_size_MHz": 211, "highest_NQR_line_MHz": 109}, "Au2": {"Vzz_1e21_V_per_m2": -13.5, "asymmetry": 0.27, "Vzz_axis": "at 21° to its shortest bond (to Si)", "isotope": "197Au", "quadrupole_coupling_size_MHz": 179, "highest_NQR_line_MHz": 90.6}, "Au3": {"Vzz_1e21_V_per_m2": 29.8, "asymmetry": 0.04, "Vzz_axis": "at 87° to its shortest bond (to Si)", "isotope": "197Au", "quadrupole_coupling_size_MHz": 395, "highest_NQR_line_MHz": 197}, "Si1": {"Vzz_1e21_V_per_m2": -0.85, "asymmetry": 0.77}, "Si2": {"Vzz_1e21_V_per_m2": -0.67, "asymmetry": 0.22}}}, "ground_state": {"method": "r²SCAN", "program": "dft", "energy_above_hull_meV_per_atom": 27, "magnetic_order": "none"}, "notes_on_the_results": {"notes": ["By Löwdin's projections in the DFT code, Au1's d orbitals hold 9.63 electrons, and dxy + dx²−y² − (dxz + dyz)/2 − dz² is −0.09, with z along the axis of Vzz; Au2's d orbitals hold 9.61 electrons, and dxy + dx²−y² − (dxz + dyz)/2 − dz² is +0.07, with z along the axis of Vzz; Au3's d orbitals hold 9.59 electrons, and dxy + dx²−y² − (dxz + dyz)/2 − dz² is −0.09, with z along the axis of Vzz. These counts move charge from anions to cations, so they compare only between sites with like neighbours, and to about 0.03 electron. A positive imbalance makes Vzz more positive, but uneven p orbitals, which aren't counted, often outweigh it.", "The gradient at Au1, Au2 and Au3 is less sure than the known error says. Those of linear gold(I) were 11 to 38% too small, and those of square-planar gold(III) up to 1.9 mm/s off, most of all where the measured one is near zero.", "At Y, Si1 and Si2, a coarser mesh of k-points may change the gradient by up to a quarter, or by 0.04 × 10²¹ V/m² where it is small.", "Where the asymmetry is near 1, Vzz's sign and axis say little."]}, "run_times": {"this_property": ["r²SCAN single point with electric field gradients (12 atoms, 972 k-points): 32 s on 16 vCPUs (Intel Xeon).", "r²SCAN single point with electric field gradients on a coarser k-mesh as a check (12 atoms, 432 k-points): 2.4 min on 4 vCPUs (Intel Xeon).", "r²SCAN single point (12 atoms, 432 k-points): 25 s on 16 vCPUs (Intel Xeon).", "Together these used 25 vCPU-minutes."]}}